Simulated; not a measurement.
{"formula": "Rb2ZrO3", "space_group": "Cmcm", "property": "orbital make-up of the electronic states", "method": {"name": "r²SCAN, with Löwdin's projections of the states", "program": "our DFT code", "known_error": "In our tests on 61 crystals, our DFT code and VASP agreed within 0.05 eV on a centre and 1 point on a share nine times in ten, but another choice of orbitals often changes a share by 10 to 60% of itself, and typically moves a centre by 0.1 eV, or by 0.3 for an early metal's d and 0.7 for a metal's p."}, "notes": ["Our DFT code projects the states on free atoms' orbitals, made orthogonal by Löwdin's method, and our own script averages over energy, so counts and shares are approximate.", "A shell's centre is the mean energy of the middle 80% of its filled states, over all its element's atoms, and its marks are the means around their 10% and 90% points. Its count includes its share of the bonds, so a formally empty shell has one too.", "What a shell has below the lowest energy that is counted, as in the 2s bands of N, O and F, is left out, so its count can be short.", "Energies are from the valence-band top, and states are counted down to −12 eV, or −17 for Rb 4p. A shell may have gaps between its marks, so its centre is a mean and needn't be a level. Weight in a distant band can pull a mark far out, and the centre too.", "The shares of the highest filled and the lowest empty state are means over any states that are degenerate with them. Those within 0.3 eV can differ, since a flatter band nearby can outweigh that state.", "These states are calculated without spin–orbit coupling, which would split Rb 4p.", "The remaining notes are on the crystal's structure and ground state.", "The gap in r²SCAN is typically 20 to 30% too narrow, by our tests."], "caution": "Some of these results are doubtful; see the notes after them.", "structure": {"cell": {"a": 10.765, "b": 7.401, "c": 5.895}, "sites": [["Rb", "8g", 0.1629, 0.1425, 0.25], ["Zr", "4c", 0, 0.5876, 0.25], ["O", "4c", 0, 0.8456, 0.25], ["O", "8e", 0.3754, 0, 0]], "relaxed_in": "r²SCAN", "starting_structure": "a calculated one from the Open Quantum Materials Database"}, "values": {"filled_shells": {"Rb 4p": {"electrons_per_atom": 6.0, "centre_eV": -9.64, "lower_mark_eV": -10.0, "upper_mark_eV": -9.3}, "Zr 4d": {"electrons_per_atom": 2.0, "centre_eV": -2.03, "lower_mark_eV": -2.7, "upper_mark_eV": -1.1}, "O 2p": {"electrons_per_atom": 5.1, "centre_eV": -1.19, "lower_mark_eV": -2.5, "upper_mark_eV": -0.3}}, "shares_within_0.3_eV_of_the_valence_band_top_percent": {"O 2p": 96, "the rest": 4}, "shares_within_0.3_eV_of_the_conduction_band_bottom_percent": {"Zr 4d": 6, "O 2p": 1, "the rest": 93}, "shares_of_the_highest_filled_state_percent": {"O 2p": 98, "the rest": 2}, "shares_of_the_lowest_empty_state_percent": {"Zr 4d": 4, "the rest": 96}}, "ground_state": {"method": "r²SCAN", "program": "our DFT code", "energy_above_hull_meV_per_atom": 0, "magnetic_order": "none"}, "notes_on_the_results": {"notes": ["The highest energy at which Rb 4p holds most of the states is −9.25 eV, and the next band begins 6.45 eV above that.", "The rest of the states lies in shells that aren't named, such as most elements' outer s, or in no orbital, as between the atoms. At the conduction-band bottom it is so large that the named shells are a poor description. Most metals' empty p shells aren't projected on, so their neighbours' counts and shares take in part of that weight."]}, "run_times": {"this_property": ["Our DFT code, r²SCAN single point with density of states (12 atoms, 80 k-points, 810-point k-mesh for the density of states): 11 s on 16 vCPUs (AMD EPYC)."]}}